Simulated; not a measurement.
{"formula": "Sr6MgW4O18", "space_group": "P1", "property": "electric field gradients and quadrupole couplings", "method": {"name": "r²SCAN+U (U = 3 eV on W)", "program": "dft", "known_error": "In our tests on 74 crystals, none a known magnet or with a U, 83 quadrupole couplings lay typically 10% from the measured ones, but small ones can be far off, and in four salts with nearly degenerate d orbitals Fe's Mössbauer splittings were mostly 1.6 to 3 times too large."}, "notes": ["The gradients are for atoms at rest. Vzz is the tensor's principal value of largest size. A coupling is the size of eQVzz/h, for the isotope's tabulated quadrupole moment Q (Stone, IAEA, INDC(NDS)-0833, 2021). A site's number counts its element's sites in the structure's order.", "Spin–orbit coupling is left out, which can move the gradients at and beside W. In our tests it moved some heavy elements' by next to nothing, and Bi's in Bi₂Se₃ by over half.", "We haven't compared a gradient at W1, W2, W3 and W4 with measurement, so the known error doesn't cover it.", "The gradients are those of the magnetic state, whose order, uneven filling of the orbitals or slight distortion can give a site a gradient or an asymmetry that the structure's symmetry forbids. Where it makes a site's atoms differ, the largest is given. An NQR line leaves out the hyperfine field of that order, which would split it.", "The remaining notes are on the crystal's structure and ground state.", "The gap in r²SCAN+U may be too narrow, but a U on Mo or W can also open a gap in a crystal that is really a metal.", "The magnetic orders were compared without spin–orbit coupling, which is strong on W, and can change which is lowest.", "r²SCAN+U can choose the wrong magnetic order, or give one to a crystal that really has none.", "A U can give moments to a compound with one d electron that really has none, as it does the metal SrVO₃, and VO₂, whose ions really pair."], "caution": "Some of these results are doubtful; see the notes after them.", "values": {"sites": {"Sr1": {"Vzz_1e21_V_per_m2": -11.1, "asymmetry": 0.44, "isotope": "87Sr", "quadrupole_coupling_size_MHz": 82.0, "highest_NQR_line_MHz": 13.4}, "Sr2": {"Vzz_1e21_V_per_m2": -9.51, "asymmetry": 0.58, "isotope": "87Sr", "quadrupole_coupling_size_MHz": 70.2, "highest_NQR_line_MHz": 11.4}, "Sr3": {"Vzz_1e21_V_per_m2": -4.93, "asymmetry": 0.97, "isotope": "87Sr", "quadrupole_coupling_size_MHz": 36.4, "highest_NQR_line_MHz": 5.57}, "Sr4": {"Vzz_1e21_V_per_m2": -7.05, "asymmetry": 0.31, "isotope": "87Sr", "quadrupole_coupling_size_MHz": 52.0, "highest_NQR_line_MHz": 8.6}, "Sr5": {"Vzz_1e21_V_per_m2": -8.81, "asymmetry": 0.64, "isotope": "87Sr", "quadrupole_coupling_size_MHz": 65.0, "highest_NQR_line_MHz": 10.5}, "Sr6": {"Vzz_1e21_V_per_m2": -10.1, "asymmetry": 0.26, "isotope": "87Sr", "quadrupole_coupling_size_MHz": 74.1, "highest_NQR_line_MHz": 12.3}, "Mg": {"Vzz_1e21_V_per_m2": 1.42, "asymmetry": 0.53, "Vzz_axis": "at 81° to its shortest bond (to O)", "isotope": "25Mg", "quadrupole_coupling_size_MHz": 6.83, "highest_NQR_line_MHz": 1.95}, "W1": {"Vzz_1e21_V_per_m2": 14.2, "asymmetry": 0.63}, "W2": {"Vzz_1e21_V_per_m2": -18.4, "asymmetry": 0.78}, "W3": {"Vzz_1e21_V_per_m2": 16.4, "asymmetry": 0.15}, "W4": {"Vzz_1e21_V_per_m2": -12.7, "asymmetry": 0.98}, "O1": {"Vzz_1e21_V_per_m2": -2.38, "asymmetry": 0.91, "isotope": "17O", "quadrupole_coupling_size_MHz": 1.47, "highest_NQR_line_MHz": 0.396}, "O2": {"Vzz_1e21_V_per_m2": -2.84, "asymmetry": 0.64, "isotope": "17O", "quadrupole_coupling_size_MHz": 1.76, "highest_NQR_line_MHz": 0.494}, "O3": {"Vzz_1e21_V_per_m2": -3.84, "asymmetry": 0.19, "isotope": "17O", "quadrupole_coupling_size_MHz": 2.37, "highest_NQR_line_MHz": 0.707}, "O4": {"Vzz_1e21_V_per_m2": -1.4, "asymmetry": 0.62, "isotope": "17O", "quadrupole_coupling_size_MHz": 0.864, "highest_NQR_line_MHz": 0.243}, "O5": {"Vzz_1e21_V_per_m2": -1.82, "asymmetry": 0.78, "isotope": "17O", "quadrupole_coupling_size_MHz": 1.13, "highest_NQR_line_MHz": 0.309}, "O6": {"Vzz_1e21_V_per_m2": -3.47, "asymmetry": 0.51, "isotope": "17O", "quadrupole_coupling_size_MHz": 2.15, "highest_NQR_line_MHz": 0.616}, "O7": {"Vzz_1e21_V_per_m2": 0.81, "asymmetry": 0.47, "isotope": "17O", "quadrupole_coupling_size_MHz": 0.502, "highest_NQR_line_MHz": 0.145}, "O8": {"Vzz_1e21_V_per_m2": -2.48, "asymmetry": 0.9, "isotope": "17O", "quadrupole_coupling_size_MHz": 1.53, "highest_NQR_line_MHz": 0.412}, "O9": {"Vzz_1e21_V_per_m2": -2.47, "asymmetry": 0.89, "isotope": "17O", "quadrupole_coupling_size_MHz": 1.53, "highest_NQR_line_MHz": 0.411}, "O10": {"Vzz_1e21_V_per_m2": -3.5, "asymmetry": 0.71, "isotope": "17O", "quadrupole_coupling_size_MHz": 2.16, "highest_NQR_line_MHz": 0.6}, "O11": {"Vzz_1e21_V_per_m2": -1.82, "asymmetry": 0.76, "isotope": "17O", "quadrupole_coupling_size_MHz": 1.12, "highest_NQR_line_MHz": 0.309}, "O12": {"Vzz_1e21_V_per_m2": -3.63, "asymmetry": 0.21, "isotope": "17O", "quadrupole_coupling_size_MHz": 2.25, "highest_NQR_line_MHz": 0.669}, "O13": {"Vzz_1e21_V_per_m2": -3.58, "asymmetry": 0.74, "isotope": "17O", "quadrupole_coupling_size_MHz": 2.22, "highest_NQR_line_MHz": 0.612}, "O14": {"Vzz_1e21_V_per_m2": 2.15, "asymmetry": 0.47, "isotope": "17O", "quadrupole_coupling_size_MHz": 1.33, "highest_NQR_line_MHz": 0.383}, "O15": {"Vzz_1e21_V_per_m2": -1.63, "asymmetry": 0.38, "isotope": "17O", "quadrupole_coupling_size_MHz": 1.01, "highest_NQR_line_MHz": 0.294}, "O16": {"Vzz_1e21_V_per_m2": -4.39, "asymmetry": 0.17, "isotope": "17O", "quadrupole_coupling_size_MHz": 2.72, "highest_NQR_line_MHz": 0.811}, "O17": {"Vzz_1e21_V_per_m2": -4.7, "asymmetry": 0.27, "isotope": "17O", "quadrupole_coupling_size_MHz": 2.91, "highest_NQR_line_MHz": 0.861}, "O18": {"Vzz_1e21_V_per_m2": 1.85, "asymmetry": 0.99, "isotope": "17O", "quadrupole_coupling_size_MHz": 1.15, "highest_NQR_line_MHz": 0.304}}}, "structure": {"cell": {"a": 6.807, "b": 7.147, "c": 8.96, "alpha": 78.31, "beta": 79.19, "gamma": 85.99}, "sites": [["Sr", "1a", 0, 0, 0], ["Sr", "1a", 0.1011, 0.9111, 0.5219], ["Sr", "1a", 0.2583, 0.3801, 0.2564], ["Sr", "1a", 0.4357, 0.2125, 0.7611], ["Sr", "1a", 0.6226, 0.6235, 0.4462], ["Sr", "1a", 0.7555, 0.5055, 0.0221], ["Mg", "1a", 0.6294, 0.7957, 0.768], ["W", "1a", 0.0116, 0.4344, 0.6381], ["W", "1a", 0.217, 0.6228, 0.8411], ["W", "1a", 0.5129, 0.9362, 0.137], ["W", "1a", 0.6882, 0.1003, 0.3608], ["O", "1a", 0.0111, 0.5929, 0.4504], ["O", "1a", 0.0852, 0.6167, 0.0402], ["O", "1a", 0.0804, 0.3456, 0.8521], ["O", "1a", 0.1483, 0.2318, 0.5745], ["O", "1a", 0.2868, 0.5682, 0.6293], ["O", "1a", 0.3065, 0.8808, 0.7786], ["O", "1a", 0.3107, 0.0854, 0.0618], ["O", "1a", 0.4225, 0.966, 0.3634], ["O", "1a", 0.4878, 0.6684, 0.1926], ["O", "1a", 0.4858, 0.5513, 0.8713], ["O", "1a", 0.5467, 0.3001, 0.4277], ["O", "1a", 0.6248, 0.2042, 0.1492], ["O", "1a", 0.6719, 0.9257, 0.9292], ["O", "1a", 0.703, 0.9333, 0.5492], ["O", "1a", 0.7576, 0.366, 0.6741], ["O", "1a", 0.7709, 0.8863, 0.2401], ["O", "1a", 0.932, 0.6733, 0.7524], ["O", "1a", 0.9422, 0.1828, 0.3143]], "relaxed_in": "r²SCAN+U (U = 3 eV on W)", "starting_structure": "a calculated one from the Alexandria database"}, "ground_state": {"method": "r²SCAN+U", "program": "dft", "energy_above_hull_meV_per_atom": 110, "magnetic_order": "ferrimagnetic"}, "notes_on_the_results": {"notes": ["Where the asymmetry is near 1, Vzz's sign and axis say little.", "The remaining notes are on the crystal's structure and ground state.", "The lowest calculated mixture of competing phases rests on the fitted energy of W, with which that metal's compounds are usually off by 0.1 eV for each of its atoms, and seldom by over 0.3. Alloys and other metal-rich compounds of W are left out in r²SCAN+U, and one of them might lower the mixture.", "Its opposed W moments are equal, as in an antiferromagnet, and it counts as ferrimagnetic only because no symmetry relates their sites.", "The electrons with a U may settle in several states, and this is the lowest that a search found in this cell."]}, "run_times": {"this_property": ["r²SCAN+U single point with electric field gradients (29 atoms, 112 k-points, spin-polarised): 2.9 min on 16 vCPUs (AMD EPYC)."]}}